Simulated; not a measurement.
{"formula": "Mg2Pt2Ga3", "space_group": "C2/m", "property": "orbital make-up of the electronic states", "method": {"name": "r²SCAN, with Löwdin's projections of the states", "program": "our DFT code", "known_error": "In our tests on 61 crystals, our DFT code and VASP agreed within 0.05 eV on a centre and 1 point on a share nine times in ten, but another choice of orbitals often changes a share by 10 to 60% of itself, and typically moves a centre by 0.1 eV, or by 0.3 for an early metal's d and 0.7 for a metal's p."}, "notes": ["Our DFT code projects the states on free atoms' orbitals, made orthogonal by Löwdin's method, and our own script averages over energy, so counts and shares are approximate.", "A shell's centre is the mean energy of the middle 80% of its filled states, over all its element's atoms, and its marks are the means around their 10% and 90% points. Its count includes its share of the bonds, so a formally empty shell has one too.", "Energies are from the Fermi level, and states are counted down to −12 eV, or −17 for Ga 4s and Ga 4p. A shell may have gaps between its marks, so its centre is a mean and needn't be a level. Weight in a distant band can pull a mark far out, and the centre too.", "Densities of states are of both spins, and are converged to about 5%, except beside narrow peaks and in dips. Those at the Fermi level are averaged over about 0.1 eV, so beside a steep edge they take in its tail.", "The rest of the states lies in shells that aren't named, such as most elements' outer s, or in no orbital, as between the atoms. Most metals' empty p shells aren't projected on, so their neighbours' counts and shares take in part of that weight.", "These states are calculated without spin–orbit coupling, which would split Pt 5d."], "values": {"filled_shells": {"Pt 5d": {"electrons_per_atom": 9.1, "centre_eV": -4.05, "lower_mark_eV": -5.7, "upper_mark_eV": -2.4}, "Ga 4s": {"electrons_per_atom": 1.2, "centre_eV": -6.91, "lower_mark_eV": -10.0, "upper_mark_eV": -1.7}, "Ga 4p": {"electrons_per_atom": 2.5, "centre_eV": -3.89, "lower_mark_eV": -8.0, "upper_mark_eV": -0.8}}, "states_at_the_fermi_level_per_eV_per_atom": 0.25, "mean_states_per_eV_per_atom_in_ranges_from_the_fermi_level": {"−1.5 to 0 eV": 0.31, "−0.3 to 0 eV": 0.23, "0 to 0.3 eV": 0.27, "0 to 1.5 eV": 0.24}, "shares_at_the_fermi_level_percent": {"Ga 4p": 49, "Pt 5d": 16, "Ga 4s": 8, "the rest": 27}, "states_at_the_fermi_level_per_eV_per_atom_of_its_element": {"Pt 5d": 0.14, "Ga 4s": 0.045, "Ga 4p": 0.29}}, "structure": {"cell": {"a": 9.362, "b": 4.068, "c": 6.72, "beta": 111.13}, "sites": [["Mg", "4i", 0.3395, 0, 0.1996], ["Pt", "4i", 0.3672, 0, 0.7919], ["Ga", "2a", 0, 0, 0], ["Ga", "4i", 0.1289, 0, 0.4572]], "relaxed_in": "r²SCAN", "starting_structure": "a calculated one from the Alexandria database"}, "ground_state": {"method": "r²SCAN", "program": "our DFT code", "energy_above_hull_meV_per_atom": 5, "magnetic_order": "none"}, "notes_on_the_results": {"notes": ["Within 1.5 eV of the Fermi level the density of states, per eV and atom and averaged over about 0.1 eV, is highest (0.41) at the lower end of that range. Within 1.5 eV of the Fermi level it is lowest (0.19) at +1.10 eV."]}, "run_times": {"this_property": ["Our DFT code, r²SCAN single point with density of states (7 atoms, 600 k-points, 3,564-point k-mesh for the density of states): 36 s on 16 vCPUs (AMD EPYC)."]}}